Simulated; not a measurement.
{"formula": "La2Si2O7", "space_group": "P-1", "property": "point defect", "of": {"defect": "Mg on La's site", "site": ["La", "2i", 0.2377, 0.7152, 0.3517]}, "method": {"name": "r²SCAN supercell at one k-point, searched from several starting structures in PBEsol, corrected for its size, and set against HSE06's band edges", "program": "VASP 6.6.1, with our DFT code for the band edges and the permittivity, and pydefect 0.10.1 for the correction", "known_error": "Twenty-four acceptors' levels were 0.26 eV from measured ones on average, and mostly too deep; formation energies were 0.5 eV off for Schottky and Frenkel pairs, nearly all in halides, and a like calculation of neutral oxygen vacancies was 0.8 eV off."}, "notes": ["This Mg has no valence electron left to give once the defect's charge is −1, so at +1 the further holes are on the host's atoms. Only the nearest neighbours are listed, so longer bonds may be left out. An element's sites are numbered in the order in which the structure lists them.", "The remaining notes are on the crystal's structure and ground state.", "The gap in r²SCAN is typically 20 to 30% too narrow, by our tests."], "caution": "Some of these results are doubtful; see the notes after them.", "values": {"stable_charges": null, "transition_levels": null, "formation_energy_with_fermi_level_at_valence_band_top_eV": null, "formation_energy_with_fermi_level_in_mid_gap_eV": null}, "structure": {"cell": {"a": 6.82, "b": 6.875, "c": 12.517, "alpha": 82.84, "beta": 88.3, "gamma": 88.88}, "sites": [["La", "2i", 0.0809, 0.3337, 0.1558], ["La", "2i", 0.2377, 0.7152, 0.3517], ["La", "2i", 0.3226, 0.2631, 0.8615], ["La", "2i", 0.3692, 0.8671, 0.6394], ["Si", "2i", 0.1625, 0.8141, 0.0885], ["Si", "2i", 0.1634, 0.1942, 0.4118], ["Si", "2i", 0.2268, 0.3956, 0.6068], ["Si", "2i", 0.4302, 0.7844, 0.8962], ["O", "2i", 0.0037, 0.3266, 0.9517], ["O", "2i", 0.0182, 0.8663, 0.6546], ["O", "2i", 0.0608, 0.9817, 0.1499], ["O", "2i", 0.0766, 0.4155, 0.7086], ["O", "2i", 0.0926, 0.2832, 0.5242], ["O", "2i", 0.2937, 0.6384, 0.8385], ["O", "2i", 0.2974, 0.3521, 0.3363], ["O", "2i", 0.2995, 0.9035, 0.9827], ["O", "2i", 0.3035, 0.5971, 0.5423], ["O", "2i", 0.3085, 0.67, 0.1655], ["O", "2i", 0.3072, 0.0053, 0.447], ["O", "2i", 0.3804, 0.3151, 0.045], ["O", "2i", 0.4026, 0.2505, 0.6531], ["O", "2i", 0.4886, 0.9621, 0.8039]], "relaxed_in": "r²SCAN", "starting_structure": "a measured one from the Crystallography Open Database"}, "ground_state": {"method": "r²SCAN", "program": "our DFT code", "energy_above_hull_meV_per_atom": 0, "magnetic_order": "none"}, "notes_on_the_results": {"notes": ["Charges from +1 to −1 were calculated, in a supercell of 88 atoms whose images lie 9.6 Å apart. There, at one mean-value k-point, away from Γ, VASP relaxed 146 defect structures with PBEsol, and then, with r²SCAN, the best at each charge that the defect held. A relaxation stops, often at its first step in the second functional, once it is predicted to gain under 4 meV more in the first or 8 meV in the second, and that gain is counted. One that runs out of steps may have up to 50 meV left. The size correction (after Kumagai and Oba) uses a static permittivity of 12.8 to 15.3 by axis. Each of three sites of La had its own search through the charges. The numbers here are for the site La2, on which the defect costs least in PBEsol at a charge of −1. Of the four sites that La has, only three were calculated.", "The band edges are HSE06's, by our DFT code, 6.8 eV apart. Aligned by the mean electrostatic potential, HSE06's valence-band top lies 0.76 eV below r²SCAN's, and its conduction-band bottom 0.64 eV above r²SCAN's, whose gap is 5.44 eV with the supercell's settings. Unless it is said below, a deep level stays put while those edges move, so its depth changes by that edge's shift.", "The defect's levels aren't settled, since at a charge of 0 a run didn't finish or didn't settle.", "The study goes on without counting those runs of the defect, so none of the numbers below is settled. As the Fermi level rises through the gap, the defect's charge goes from +1 to 0, then −1. (+1/0) lies 0.68 eV above the valence-band top and 6.16 eV below the conduction-band bottom. (0/−1) lies 0.99 eV above the valence-band top and 5.85 eV below the conduction-band bottom. A missing state could only deepen the acceptor level.", "At a charge of −1, it has 4 O at 2.04 to 2.13 Å, where La had 7 O at 2.42 to 2.70 Å (of which 3 O are now 2.82 to 3.20 Å away), and lies 0.7 Å off the site. At a charge of 0, with one unpaired electron and 55% of the atoms' spin on one O, it has 4 O at 2.02 to 2.12 Å, where La had 7 O at 2.42 to 2.70 Å (of which 3 O are now 2.85 to 3.19 Å away), and lies 0.8 Å off the site. At a charge of +1, it has 6 O at 1.97 to 2.88 Å, where La had 7 O at 2.42 to 2.70 Å (of which 1 O is now 2.98 Å away), and lies 0.8 Å off the site, and one O atom has moved 1.5 Å towards the defect's site, and two O have formed a bond of 1.51 Å.", "Formation energy, not settled: 0.37 eV with the Fermi level in mid-gap (2.13 eV at the valence-band top and −3.05 eV at the conduction-band bottom), under the conditions of growth that favour the defect most, with chemical potentials, counted from the elements at 0 K, of −5.18 eV for Mg and −8.48 eV for La, in equilibrium with O₂ gas at 1000 K and 1 bar and solid MgSiO₃ from the Materials Project. Where the energy is below zero, the defect would form until it had moved the Fermi level.", "At a charge of 0 the defect can capture an electron from the conduction-band bottom, which frees 5.85 eV. Its luminescence isn't settled, since its levels aren't, so these numbers are only for information. The atoms then move, by 2.6 amu^½ Å in mass-weighted distance, and give 0.85 eV to phonons, so the emission peaks at 5.00 eV. Of that relaxation, 0.31 eV is the correction for the cell's size, mostly for the ions' polarisation beyond it. The motion and its forces are only those within the cell. By the forces that set off that motion, the phonons' mean energy is 70 meV, and so the Huang–Rhys factor is 12. That makes the band 0.57 eV wide at half its height in the cold, and 0.61 eV at 300 K. The two states' parabolas cross 7.4 eV up, which is the classical barrier to capture without light. Any error in HSE06's gap passes into these energies.", "At a charge of 0 at least one starting structure didn't settle, or rearranged the whole cell, and is left out. Much of the conduction-band bottom lies on La, whose 4f levels r²SCAN misplaces, so the defect's levels are less sure than usual.", "The levels on the other sites are only for information, and are from r²SCAN's energies, counted from HSE06's valence-band top. On La3 it costs 0.41 eV more in mid-gap, and has (+3/+2) at 0.21 eV; (+2/0) at 1.14 eV; (0/−1) at 1.22 eV. On La1 it costs 0.56 eV more in mid-gap, and has (+2/0) unsettled at 0.28 eV; (0/−1) at 1.67 eV."]}, "run_times": {"this_property": ["Our DFT code, r²SCAN single point (44 atoms, 16 k-points): 25 s on 4 vCPUs (Intel Xeon 6975P-C).", "Our DFT code, HSE06 single point with band energies (44 atoms, 12 k-points, bands at 8 k-points): 15 min on 16 vCPUs (AMD EPYC).", "Our DFT code, r²SCAN single point with band energies (44 atoms, 36 k-points, bands at 4 k-points): 16 s on 16 vCPUs (AMD EPYC).", "Our DFT code, r²SCAN DFPT Γ-point phonons, permittivity and Born charges with their ground state (44 atoms, 16 k-points, further k-points of its own for the field's response): 1.8 min on 16 vCPUs (AMD EPYC).", "pydefect, finite-size charge corrections, 158 runs: 2 to 5 s each on 4 vCPUs, summing to 6.5 min.", "Its runs, timed or not, include those on the perfect crystal, and any on an element, but not those behind its hull of competing phases."]}}